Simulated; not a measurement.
{"formula": "Ba2B2O5", "space_group": "Immm", "property": "Bader charges", "method": {"name": "r²SCAN, with Bader's analysis of the density", "program": "our DFT code", "known_error": "In our tests on over 100 crystals, our DFT code's and VASP's mean charges of an element differed by 0.01 e in the median, and by about 0.3 e at most, in perchlorates, where our DFT code's match a calculation with all the electrons."}, "notes": ["Sites are numbered by element in the order of the structure's list, and are given only where an element's atoms differ by 0.05 e or more.", "A Bader charge is not an oxidation state: in a salt it's usually smaller, and in an alloy it also counts how the atoms share the space.", "Our own script averages the atoms' charges, and gives any maximum of the density on a bond between two like atoms of a non-metal or metalloid to those atoms.", "The remaining notes are on the crystal's structure and ground state.", "The gap in r²SCAN is typically 20 to 30% too narrow, by our tests."], "caution": "The crystal's structure or ground state is in some doubt; see the notes after the results.", "structure": {"cell": {"a": 4.106, "b": 5.787, "c": 13.573}, "sites": [["Ba", "4i", 0, 0, 0.331], ["B", "4i", 0, 0, 0.1021], ["O", "2a", 0, 0, 0], ["O", "8l", 0, 0.2058, 0.1522]], "relaxed_in": "r²SCAN", "starting_structure": "a calculated one from the Alexandria database"}, "values": {"mean_charges_e": {"Ba": 1.63, "B": 2.41, "O": -1.62}, "charges_of_unlike_sites_e": {"O1": -1.68, "O2": -1.6}, "mean_basin_volumes_Å3": {"Ba": 27.1, "B": 1.8, "O": 19.2}}, "ground_state": {"method": "r²SCAN", "program": "our DFT code", "energy_above_hull_meV_per_atom": 87, "magnetic_order": "none"}, "notes_on_the_results": {"notes": ["The basins leave out 5% of the cell, where the density is under 0.001 electrons per bohr³.", "The remaining notes are on the crystal's structure and ground state.", "Another structure of this formula, one from the Materials Project in space group P2_1/c, lies 83 meV per atom below the crystal."]}, "run_times": {"this_property": ["Our DFT code, r²SCAN single point with Bader charges (9 atoms, 240 k-points): 17 s on 4 vCPUs (Intel Xeon)."]}}